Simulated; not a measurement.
{"formula": "Sr2ZnAl2", "space_group": "Immm", "property": "optical response and colour of a metal", "method": {"name": "r²SCAN", "program": "dft", "known_error": "In our tests on 21 metals, its reflectance near 633 nm missed the measured one by 4 percentage points in the median, but by 19 to 28 in copper, TiN and AuAl₂, and in an earlier test by 38 in VN."}, "notes": ["The spectrum is that of independent particles, without local fields or spin–orbit coupling. The free electrons' damping isn't calculated, but taken as 0.1 eV. The transitions between bands are smeared by 0.1 eV, and their lifetimes, which would smooth peaks and dips, are left out.", "A reflectance is a flat surface's at normal incidence, and the colour is that of its mirror reflection in daylight. They and ε are means over polarisations. The film is free-standing and has that mean ε, and the sunlight is AM1.5G. The sphere is far smaller than the wavelength, and a value for a range is a mean over photon energy.", "The lowest plasmon is taken as the first energy at which ε₁ rises through zero with an ε₂ under 2, or under 5 if that zero is sharp. The strongest peak of energy loss can lie far higher. Over 8 eV ε₁ often grazes zero, so the plasmon can be many eV wide, and another zero could have counted. Its energy hasn't been tested against measurement."], "values": {"unscreened_plasma_energy_of_free_electrons_eV": 3.85, "least_unscreened_plasma_energy_over_polarisations_eV": 2.1, "polarisation_of_plasmon_and_onset": "along b", "lowest_plasmon_eV": 10.57, "interband_onset_eV": null, "reflectance_percent": {"450 nm": 58, "550 nm": 62, "633 nm": 61, "650 nm": 61}, "permittivity_at_633_nm": {"ε1": -4.5, "ε2": 18}, "interband_ε2": {"0.5 eV": 26, "0.75 eV": 18, "1 eV": 38, "1.25 eV": 30, "1.5 eV": 19, "2 eV": 17, "3 eV": 7.4, "5 eV": 4.1}, "plasmonic_quality_−ε1/ε2_at_633_nm": 0.25, "colour_CIELAB": {"L*": 82, "a*": -1, "b*": 3, "C*": 3}, "sunlight_absorbed_by_an_opaque_piece_percent": 40, "daylight_through_a_10_nm_film_percent": 28, "width_of_hyperbolic_range_eV": 0.0, "absorption_of_a_small_sphere_in_water_um2_per_um3": {"400 to 700 nm": 19, "700 to 1350 nm": 4.1}, "mean_interband_ε2_from_800_to_2500_nm": 26}, "structure": {"cell": {"a": 4.528, "b": 5.696, "c": 10.476}, "sites": [["Sr", "4i", 0, 0, 0.3039], ["Zn", "2b", 0, 0.5, 0.5], ["Al", "4g", 0, 0.2475, 0]], "relaxed_in": "r²SCAN", "starting_structure": "a calculated one from the Alexandria database"}, "ground_state": {"method": "r²SCAN", "program": "dft", "energy_above_hull_meV_per_atom": 71, "magnetic_order": "none"}, "notes_on_the_results": {"notes": ["The free electrons' plasma energy is 3.85 eV (4.3 along a, 4.6 along b and 2.1 along c). The plasmon is given for light polarised along b, where the crystal conducts best. That polarisation's ε₁ first rises through zero at 0.86 eV, but with an ε₂ of 33 that is too damped to count as a plasmon. The lowest zero that is sharp, or has little loss, is the plasmon at 10.57 eV.", "Up to 8 eV, the mean ε₂ of the transitions between bands has a local peak of 39 at 1.1 eV. For light polarised along b, the ε₂ of the transitions between bands is already over 1 at 0.3 eV, the lowest energy that is looked at, so no onset is given. A clear window, in which it stays under 1 just above the plasmon, is looked for only where the plasmon lies under 5 eV.", "At 633 nm, by axis, ε is −2.6 + 14i along a, −21 + 15i along b and 10 + 24i along c. Depending on the polarisation, it reflects 52% along a, 79% along b and 52% along c, a contrast of 27 points.", "The absorption of a small sphere of it in water has no strong, clear peak between 0.5 and 5 eV, but rises to 137 μm² per μm³ by 5 eV. The sphere's plasmon needs ε₁ near −3.5 and a small ε₂.", "From 1.02 eV to 2.22 eV, ε₁ is negative for one polarisation and positive for another, and that is the widest of several such stretches. But to count as hyperbolic it has to be larger in size than ε₂ in both, and no such range is 0.05 eV wide. Within that stretch it comes nearest at 1.70 eV, where ε is −5.0 + 15i along a, −23 + 23i along b and 16 + 16i along c."]}, "run_times": {"this_property": ["r²SCAN single point with independent-particle optics (5 atoms, 576 k-points, 288-point k-mesh for the optics, 68 bands, k·p interpolation between the k-points): 52 s on 4 vCPUs (Intel Xeon)."]}}